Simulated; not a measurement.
{"formula": "TaNb2Ir", "space_group": "P4_2/mmc", "property": "Bader charges", "method": {"name": "r²SCAN, with Bader's analysis of the density", "program": "our DFT code", "known_error": "In our tests on over 100 crystals, our DFT code's and VASP's mean charges of an element differed by 0.01 e in the median, and by about 0.3 e at most, in perchlorates, where our DFT code's match a calculation with all the electrons."}, "notes": ["A Bader charge is not an oxidation state: in a salt it's usually smaller, and in an alloy it also counts how the atoms share the space.", "Our own script averages the atoms' charges, and gives any maximum of the density on a bond between two like atoms of a non-metal or metalloid to those atoms.", "Electrons between the atoms, as in an electride, count as an atom's unless the density has a maximum there.", "The values leave out spin–orbit coupling."], "structure": {"cell": {"a": 5.13, "c": 5.181}, "sites": [["Ta", "2e", 0, 0, 0.25], ["Nb", "4k", 0.2492, 0.5, 0.5], ["Ir", "2c", 0, 0.5, 0]], "relaxed_in": "r²SCAN", "starting_structure": "a calculated one from the Open Quantum Materials Database"}, "values": {"mean_charges_e": {"Ta": 0.72, "Nb": 0.78, "Ir": -2.29}, "mean_basin_volumes_Å3": {"Ta": 15.3, "Nb": 14.6, "Ir": 23.6}}, "ground_state": {"method": "r²SCAN", "program": "our DFT code", "energy_above_hull_meV_per_atom": 0, "magnetic_order": "none"}, "run_times": {"this_property": ["Our DFT code, r²SCAN single point with Bader charges (8 atoms, 640 k-points): 31 s on 4 vCPUs (AMD EPYC)."]}}